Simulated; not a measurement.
{"formula": "Ge", "space_group": "Fd-3m", "property": "point defect", "of": {"defect": "Zr on Ge's site"}, "method": {"name": "DD-RSH-CAM supercell at one k-point, with the atoms relaxed from where r²SCAN left them after a search in PBEsol, and corrected for its size, with r²SCAN's changes of energy in a larger supercell of 128 atoms", "program": "VASP 6.6.1, with our DFT code for the band gap and the permittivities, and pydefect 0.10.1 for the correction", "known_error": "Only four levels of V to Ni in semiconductors were checked, which were 0.5 eV from measured ones on average and up to 1.2; those tests had no larger supercell, no relaxation in the hybrid and no 4d or 5d guest. This method failed a later check on impurities in Ge, which was that check's only host with a gap under 1 eV. It missed 3 of 7 measured levels, and we allowed at most a fifth. With each missed one put at a band edge, it was off by 30% of the gap on average, and a guess of mid-gap by 38%. That leaves out 23 more, which it hadn't settled or hadn't been run for."}, "notes": ["VASP then relaxed the perfect cell and five of the defect's structures in DD-RSH-CAM, on the same lattice. The perfect cell's atoms hardly moved. The valence-band top is the perfect cell's highest level, moved by r²SCAN's step from its k-point to the true top, and the gap of 0.7 eV is DD-RSH-CAM's by our DFT code. DD-RSH-CAM's share of exact exchange falls from 100% at short range to 6% at long range, which is the inverse of the crystal's electronic permittivity, and is half way between at 0.4 Å.", "Where Zr has a partly filled d or f shell, its levels are less sure, since its starting structures and spins come from semilocal functionals, and a hybrid too can misplace such a shell."], "caution": "Some of these results are doubtful; see the notes after them.", "structure": {"origin_choice": 2, "cell": {"a": 5.673}, "sites": [["Ge", "8a", 0.125, 0.125, 0.125]], "relaxed_in": "r²SCAN", "starting_structure": "a measured one from the Crystallography Open Database"}, "values": {"host_band_gap_eV": 0.69, "further_charges_may_be_stable": true}, "ground_state": {"method": "r²SCAN", "program": "our DFT code", "energy_above_hull_meV_per_atom": 0, "magnetic_order": "none"}, "notes_on_the_results": {"notes": ["Charges from +2 to −4 were calculated, in a supercell of 54 atoms whose images lie 12.0 Å apart. There, at one mean-value k-point, away from Γ, VASP relaxed 28 defect structures with PBEsol, and then, with r²SCAN, the best at each charge that the defect held. A relaxation stops, often at its first step in the second functional, once it is predicted to gain under 4 meV more in the first or 8 meV in the second, and that gain is counted. One that runs out of steps may have up to 50 meV left. The size correction (after Kumagai and Oba) uses a static permittivity of 17.5. Across a direct gap of only 0.37 eV that permittivity may be too large, and so the correction too small.", "With r²SCAN, VASP also relaxed the states that are stable or nearly so in a larger supercell, of 128 atoms whose images lie 16.0 Å apart, and corrected them likewise. That changed their energies by +0.18 eV at 0, +0.21 eV at −1 and +0.15 eV at −2. DD-RSH-CAM wasn't run in that cell, and its energies at those charges are given the same changes.", "As the Fermi level rises through the gap, the defect's charge goes from 0 to −1. (0/−1) lies 0.68 eV above the valence-band top and 0.01 eV below the conduction-band bottom. No positive state was found to be stable in the gap.", "Counting from the valence-band top, the study from r²SCAN's energies, in HSE06's gap of 0.8 eV, has (0/−1) at 0.60 eV. That puts (0/−1) 0.17 eV below HSE06's conduction-band bottom.", "At a charge of 0, it has 9 Ge at 2.67 to 3.03 Å, where Ge had 4 Ge at 2.46 Å (of which 1 Ge is now 4.25 Å away), and lies 2.2 Å off the site. At a charge of −1, with one unpaired electron and 57% of the atoms' spin on one Zr, it has 9 Ge at 2.65 to 3.02 Å, where Ge had 4 Ge at 2.46 Å (of which 1 Ge is now 4.22 Å away), and lies 2.2 Å off the site, and one Ge atom has moved 0.7 Å towards the defect's site.", "The defect's own relaxation in DD-RSH-CAM gained 0.01 eV at 0, 0.00 eV at −1, 0.02 eV at −2, 0.01 eV at −3 and 0.01 eV at −4.", "At a charge of 0 and −1 it has moved so far that it is really an interstitial beside a vacancy. Only the nearest neighbours are listed, so longer bonds may be left out.", "The level (0/−1) lies so near the conduction-band bottom that the charge −1 may not be stable.", "The functionals r²SCAN, HSE06 and DD-RSH-CAM agree that this defect can turn negative (an acceptor level), and that it is stable at a charge of 0 and −1. A level counts here however deep it is, and needn't dope the crystal. Further charges may be stable in each. The one level that can be compared is (0/−1): r²SCAN, HSE06 and DD-RSH-CAM put it 78%, 97% and 99% of the way up their gaps, and differ by 21% of the gap. These results aren't independent: each hybrid starts from r²SCAN's structures and spins and tries no other charge, and r²SCAN takes HSE06's band edges.", "Across a series of dopants on Ge's site in this crystal, r²SCAN, HSE06 and DD-RSH-CAM mostly agree on the trend of the levels that all three give as values. Among 17 dopants, 51 pairs of those levels have the same charges and lie at least 5% of the gap apart in some functional, and all three put 48 of these pairs in the same order. That leaves out any level that one of them doesn't settle, on which they may agree less. On whether a dopant can turn positive, negative, both or neither anywhere in the gap, they agree for 21 of the 24 whose stable charges all three give.", "The remaining notes are on the crystal's structure and ground state.", "In r²SCAN, a gap as narrow as this crystal's is often half the real one, or less."]}, "run_times": {"this_property": ["Our DFT code, r²SCAN DFPT permittivity and Born charges with their ground state (2 atoms, 9×9×9 k-mesh, further k-points of its own for the field's response): 17 s on 4 vCPUs (Intel Xeon).", "Our DFT code, RPA@r²SCAN dielectric matrix at one q-point with its ground state (2 atoms, 2×2×2 k-mesh, 410 empty bands, 150 eV screening cutoff): 4 s on 4 vCPUs (Intel Xeon).", "Our DFT code, DD-RSH-CAM single point (2 atoms, 7×7×7 k-mesh): 5 s on 16 vCPUs (AMD EPYC).", "Our DFT code, DD-RSH-CAM's screened stand-in single point with band energies (2 atoms, 7×7×7 k-mesh, bands at 3 k-points): 13 s on 16 vCPUs (AMD EPYC).", "Our DFT code, r²SCAN single point (2 atoms, 6×6×6 k-mesh): 4 s on 4 vCPUs (Intel Xeon).", "Our DFT code, HSE06 single point with band energies (2 atoms, 7×7×7 k-mesh, bands at 3 k-points): 10 s on 16 vCPUs (AMD EPYC).", "Our DFT code, r²SCAN single point with band energies (2 atoms, 7×7×7 k-mesh, bands at 4 k-points): 5 s on 4 vCPUs (Intel Xeon).", "Our DFT code, r²SCAN DFPT Γ-point phonons, permittivity and Born charges with their ground state (2 atoms, 9×9×9 k-mesh, further k-points of its own for the field's response): 20 s on 4 vCPUs (Intel Xeon).", "pydefect, finite-size charge corrections, 36 runs: 1 to 3 s each on 4 vCPUs (AMD EPYC), summing to 79 s.", "Its runs, timed or not, include those on the perfect crystal, and the semilocal search for the defect's structures."]}}